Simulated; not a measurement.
{"formula": "SrFe2Ga3", "space_group": "Cmcm", "property": "magnetic moments under pressure", "method": {"name": "r²SCAN, from cells of slightly less and more volume with the shape and atoms relaxed, at 0 K", "program": "dft", "known_error": "In our tests of r²SCAN on three strongly magnetic metals, the net moment's fall with pressure was within 12% of the measured one in two of them, but three times too small in YFe₂, and in 29 crystals whose d ln m/d ln V was 1 or more, another meta-GGA found no magnetic order in half, and typically differed by a factor of two in the rest."}, "notes": ["The remaining notes are on the crystal's structure and ground state.", "r²SCAN puts the magnetic metals Cr, Fe and Co too low in energy beside many of their compounds, so one that has been made can seem unstable, most of all where that element is among its competing phases.", "r²SCAN can give a metal moments that are too large, or that the real one lacks, and can choose the wrong order."], "structure": {"cell": {"a": 10.343, "b": 8.252, "c": 5.108}, "sites": [["Sr", "4c", 0, 0.1701, 0.25], ["Fe", "8e", 0.2943, 0, 0], ["Ga", "4c", 0, 0.5627, 0.25], ["Ga", "8g", 0.2, 0.7696, 0.25]], "relaxed_in": "r²SCAN", "starting_structure": "a calculated one from the Alexandria database"}, "values": {"log_moment_slope_with_log_volume": 0.74, "hydrostatic_bulk_modulus_GPa": 75.6}, "ground_state": {"method": "r²SCAN", "program": "dft", "energy_above_hull_meV_per_atom": 104, "magnetic_order": "antiferromagnetic"}, "notes_on_the_results": {"notes": ["With 2% less and more volume (steps of 0.02 in ln V), and the shape and atoms relaxed, in the same magnetic order, the pressure changes by +1.58 and −1.45 GPa, which is a bulk modulus of 75.6 GPa. Each 1% of volume changes a by 0.44%, b by 0.30% and c by 0.26%.", "The integral of the spin density's size, which is 1.03 μB per atom, changes by −1.53% when squeezed and by +1.43% when stretched, so d ln m/d ln V is 0.74."]}, "run_times": {"this_property": ["r²SCAN relaxation in a fixed cell, 6 runs (12 atoms, 432 k-points, spin-polarised): from 3.1 min (3 steps) to 12 min (4 steps) on 16 vCPUs, summing to 35 min."]}}